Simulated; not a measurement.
{"formula": "PuAuBi2", "space_group": "P4/nmm", "property": "Mössbauer parameters", "of": {"nucleus": "197Au"}, "method": {"name": "r²SCAN+rVV10", "program": "dft", "known_error": "Those of linear gold(I) were 11 to 38% too small, and those of square-planar gold(III) up to 1.9 mm/s off, most of all where the measured one is near zero. These runs use the DFT code's usual PAW data, as the ground state did."}, "notes": ["The hyperfine field rests on the calculated magnetic order, leaves out its orbital and dipolar parts, which can be as large, and isn't given as a value. It has hardly been tested at this nucleus, and may be several times off.", "Spin–orbit coupling is left out, which can move the gradients at and beside Pu, Au and Bi. In our tests it moved some heavy elements' by next to nothing, and Bi's in Bi₂Se₃ by over half.", "The gradients are those of the magnetic state, whose order, uneven filling of the orbitals or slight distortion can give a site a gradient or an asymmetry that the structure's symmetry forbids.", "The line was fitted to shifts from −1.47 to +2.45 mm/s, so one outside that range may be further off.", "The remaining notes are on the crystal's structure and ground state.", "A partly filled 5f shell has several states in r²SCAN, and a calculation can end in one that is up to 0.1 eV per atom above the lowest, with another gap and another ranking of the magnetic orders. In our tests, r²SCAN's volumes for metals with moments on plutonium ran from 6% too small to 10% too large.", "The ground state's moments on plutonium are the spins alone, without the orbital moments that spin–orbit coupling brings. The real moments on plutonium, and their order, may be quite different, and in many such metals they vanish.", "DFT can miss strong correlation in the 5f bands of plutonium, so the real states at the Fermi level may be quite different.", "r²SCAN+rVV10 can give a metal moments that are too large, or that the real one lacks, and can choose the wrong order."], "caution": "The crystal's structure or ground state is in some doubt; see the notes after the results.", "structure": {"origin_choice": 2, "cell": {"a": 4.608, "c": 9.8}, "sites": [["Pu", "2c", 0.25, 0.25, 0.2344], ["Au", "2a", 0.75, 0.25, 0], ["Bi", "2b", 0.75, 0.25, 0.5], ["Bi", "2c", 0.25, 0.25, 0.8081]], "relaxed_in": "r²SCAN+rVV10", "starting_structure": "a guess, made by putting other elements into another crystal's structure, and relaxing or resizing it with learned potentials"}, "values": {"sites": {"Au": {"isomer_shift_mm_per_s": null, "quadrupole_splitting_mm_per_s": -0.71, "Vzz_1e21_V_per_m2": -6.66, "asymmetry": 0, "Vzz_axis": "along c", "contact_hyperfine_field_T": null}}}, "ground_state": {"method": "r²SCAN+rVV10", "program": "dft", "energy_above_hull_meV_per_atom": 0, "magnetic_order": "antiferromagnetic"}, "notes_on_the_results": {"notes": ["The parameters are for atoms at rest. Velocities are for the γ ray of 77.3 keV. The splitting has the sign of eQVzz, for the ground level's tabulated quadrupole moment Q of +547 mb (Stone, IAEA, INDC(NDS)-0833, 2021).", "At Au the isomer shift comes out as +2.66 mm/s.", "At Au the calculation gives a contact hyperfine field of zero.", "By Löwdin's projections in the DFT code, Au's d orbitals hold 9.66 electrons, and dxy + dx²−y² − (dxz + dyz)/2 − dz² is +0.04, with z along the axis of Vzz. These counts move charge from anions to cations, so they compare only between sites with like neighbours, and to about 0.03 electron. A positive imbalance makes Vzz more positive, but uneven p orbitals, which aren't counted, often outweigh it.", "The isomer shift is against a source in Pt, from the density at the nucleus by a straight line that is fitted to the measured shifts of 12 sites. It misses those by nearly a fifth of their range, so the shift isn't given as a value.", "The remaining notes are on the crystal's structure and ground state.", "Spin–orbit coupling takes the ground state's density of states at the Fermi level from 0.63 to 0.83 per eV per atom. So large a change may come from a sharp peak, and is then unreliable."]}, "run_times": {"this_property": ["r²SCAN+rVV10 single point with electric field gradients (8 atoms, 1,960 k-points, spin-polarised): 2.4 min on 16 vCPUs (Intel Xeon).", "r²SCAN+rVV10 single point with electric field gradients on a coarser k-mesh as a check (8 atoms, 968 k-points, spin-polarised): 9.8 min on 4 vCPUs (Intel Xeon).", "r²SCAN+rVV10 single point (8 atoms, 432 k-points, spin-polarised): 75 s on 16 vCPUs (Intel Xeon).", "Together these used 98 vCPU-minutes."]}}